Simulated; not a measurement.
{"formula": "LiNO3", "space_group": "R-3c", "property": "relaxed structure and ground state", "method": {"name": "rVV10", "program": "VASP 6.6.1", "in_general": "The crystal is relaxed with density functional theory in VASP, a plane-wave PAW code, using rVV10, a nonlocal van der Waals functional, with spin. DFT starts from a learned potential's guess (PET-MAD or PET-OMat) where that lies near the starting structure, and from the starting structure too where the guess goes far. A few collinear magnetic orders are tried wherever a moment survives, and the relaxation keeps the starting symmetry unless such an order lowers it. All this is at 0 K, for perfectly ordered crystals, without zero-point energy, spin–orbit coupling or a Hubbard U. VASP gives the energies, forces and stresses, and our own optimiser moves the atoms and the cell, with the stress corrected for the finite cutoff."}, "values": {"volume_Å3_per_atom": 9.52, "density_g_per_cm3": 2.41, "formation_energy_eV_per_atom": -1.081, "band_gap_eV": 2.99, "least_direct_gap_eV": 3.35, "magnetic_order": "none"}, "structure": {"cell": {"a": 4.696, "c": 14.955}, "sites": [["Li", "6b", 0, 0, 0], ["N", "6a", 0, 0, 0.25], ["O", "18e", 0.2699, 0, 0.25]], "relaxed_in": "rVV10", "starting_structure": "a calculated one from the Materials Project", "before_relaxation": {"space_group": "R-3c", "cell": {"a": 4.655, "c": 14.836}, "sites": [["Li", "6b", 0, 0, 0], ["N", "6a", 0, 0, 0.25], ["O", "18e", 0.2702, 0, 0.25]]}}, "notes_on_the_results": {"notes": ["Relaxed LiNO₃: space group R-3c, 10 atoms in the primitive cell, 9.52 Å³ per atom, 2.41 g/cm³", "Neighbours: Li has 6 O at 2.14 Å [LiO₆ octahedron]. N has 3 O at 1.27 Å. O has 1 N at 1.27 Å and 2 Li at 2.14 Å. The shortest Li–Li distance is 3.68 Å.", "Formation energy: −1.081 eV per atom, from bcc Li (space group Im-3m), N₂ molecules and O₂ molecules.", "Magnetism: no moments survive from a start with parallel spins.", "Band gap (rVV10): 2.99 eV, indirect, from a point near k = (0.24, 0.38, 1) to a point near k = (0, 0, 0.73). The least direct gap is 3.35 eV, at the zone-boundary point k = (0, 0.5, 1). Here k is in the reciprocal axes of the conventional cell."]}, "run_times": {"this_calculation": ["VASP, rVV10 single point, 2 runs (10 atoms): 29 s (4×4×4 k-mesh, spin-polarised, light settings) and 34 s (200 k-points) on 16 vCPUs (AMD EPYC).", "The learned potential PET-OMat, finite-difference Hessian to precondition DFT's relaxation (10 atoms): 12 s on 4 vCPUs (AMD EPYC).", "VASP, rVV10 relaxation (10 atoms, 4×4×4 k-mesh, 3 steps): 46 s on 16 vCPUs (AMD EPYC).", "VASP, rVV10 single point with band energies (10 atoms, 108 k-points, bands at 166 k-points): 55 s on 16 vCPUs (AMD EPYC).", "Together these used 45 vCPU-minutes."]}}